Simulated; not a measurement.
{"formula": "InSn3Se6", "space_group": "P2_1/m", "property": "band gap", "method": {"name": "HSE06, without phonons or spin–orbit coupling, but for the values that name the coupling", "program": "dft", "known_error": "In our tests HSE06 closed several narrow gaps, of up to 0.3 eV, and an optical one of 0.75 eV. A zero can also be false where the real crystal has a lower symmetry."}, "notes": ["The calculation keeps the crystal's symmetry, so it could miss a gap that needs orbitals or charges to order, or atoms to pair."], "values": {"band_gap_eV": 0.0, "band_gap_with_spin_orbit_eV": 0.0}, "structure": {"cell": {"a": 12.553, "b": 3.832, "c": 12.713, "beta": 118.26}, "sites": [["In", "2e", 0.1877, 0.25, 0.2424], ["Sn", "2e", 0.1512, 0.25, 0.9086], ["Sn", "2e", 0.5063, 0.25, 0.7262], ["Sn", "2e", 0.8622, 0.25, 0.3895], ["Se", "2e", 0.2758, 0.25, 0.574], ["Se", "2e", 0.4415, 0.25, 0.1259], ["Se", "2e", 0.6321, 0.25, 0.6186], ["Se", "2e", 0.7318, 0.25, 0.1504], ["Se", "2e", 0.8605, 0.25, 0.9424], ["Se", "2e", 0.9456, 0.25, 0.7049]], "relaxed_in": "r²SCAN+rVV10", "starting_structure": "a calculated one from the Alexandria database"}, "ground_state": {"method": "r²SCAN+rVV10", "program": "dft", "energy_above_hull_meV_per_atom": 99, "band_gap_eV": 0.0, "band_gap_with_spin_orbit_eV": 0.0, "magnetic_order": "none"}, "notes_on_the_results": {"notes": ["When HSE06 is made self-consistent with spin–orbit coupling, there is still no gap."]}, "run_times": {"this_property": ["HSE06 single point with band energies (20 atoms, 36 k-points, bands at 8 k-points): 47 s on 32 vCPUs (AMD EPYC).", "r²SCAN+SOC single point with band energies (20 atoms, 56 k-points, with a search for the band edges over many further k-points): 3.1 min on 16 vCPUs (Intel Xeon).", "HSE06+SOC single point with band energies (20 atoms, 36 k-points, bands at 3 k-points): 21 min on 8 vCPUs (AMD EPYC).", "r²SCAN single point (20 atoms, 18 k-points): 8 s on 4 vCPUs (AMD EPYC).", "r²SCAN single point (20 atoms, 176 k-points): 25 s on 16 vCPUs (Intel Xeon).", "r²SCAN single point with band energies (20 atoms, 90 k-points, bands at 140 k-points): 77 s on 16 vCPUs (Intel Xeon).", "Together these used 4.5 vCPU-hours."]}}